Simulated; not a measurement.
{"formula": "Ti4InSb", "space_group": "C2/m", "property": "orbital make-up of the electronic states", "method": {"name": "r²SCAN, with Löwdin's projections of the states", "program": "our DFT code", "known_error": "In our tests on 61 crystals, our DFT code and VASP agreed within 0.05 eV on a centre and 1 point on a share nine times in ten, but another choice of orbitals often changes a share by 10 to 60% of itself, and typically moves a centre by 0.1 eV, or by 0.3 for an early metal's d and 0.7 for a metal's p."}, "notes": ["Our DFT code projects the states on free atoms' orbitals, made orthogonal by Löwdin's method, and our own script averages over energy, so counts and shares are approximate.", "A shell's centre is the mean energy of the middle 80% of its filled states, over all its element's atoms, and its marks are the means around their 10% and 90% points. Its count includes its share of the bonds, so a formally empty shell has one too.", "Energies are from the Fermi level, and states are counted down to −17 eV. A shell may have gaps between its marks, so its centre is a mean and needn't be a level. Weight in a distant band can pull a mark far out, and the centre too.", "Densities of states are of both spins, and are converged to about 5%, except beside narrow peaks and in dips. Those at the Fermi level are averaged over about 0.1 eV, so beside a steep edge they take in its tail.", "The rest of the states lies in shells that aren't named, such as most elements' outer s, or in no orbital, as between the atoms. Most metals' empty p shells aren't projected on, so their neighbours' counts and shares take in part of that weight.", "These states are calculated without spin–orbit coupling, which would split In 5p and Sb 5p."], "caution": "The crystal's structure or ground state is in some doubt; see the notes after the results.", "structure": {"cell": {"a": 9.786, "b": 3.629, "c": 6.589, "beta": 109.74}, "sites": [["Ti", "4i", 0.3289, 0, 0.1659], ["Ti", "4i", 0.3284, 0, 0.663], ["In", "2a", 0, 0, 0], ["Sb", "2c", 0, 0, 0.5]], "relaxed_in": "r²SCAN", "starting_structure": "a calculated one from the Alexandria database"}, "values": {"filled_shells": {"Ti 3d": {"electrons_per_atom": 3.0, "centre_eV": -1.35, "lower_mark_eV": -3.9, "upper_mark_eV": -0.4}, "In 5s": {"electrons_per_atom": 1.2, "centre_eV": -6.23, "lower_mark_eV": -7.9, "upper_mark_eV": -2.9}, "In 5p": {"electrons_per_atom": 2.6, "centre_eV": -2.74, "lower_mark_eV": -6.3, "upper_mark_eV": -0.8}, "Sb 5s": {"electrons_per_atom": 1.5, "centre_eV": -10.51, "lower_mark_eV": -11.4, "upper_mark_eV": -6.6}, "Sb 5p": {"electrons_per_atom": 3.7, "centre_eV": -3.99, "lower_mark_eV": -6.0, "upper_mark_eV": -1.7}}, "states_at_the_fermi_level_per_eV_per_atom": 0.82, "mean_states_per_eV_per_atom_in_ranges_from_the_fermi_level": {"−1.5 to 0 eV": 1.07, "−0.3 to 0 eV": 0.56, "0 to 0.3 eV": 1.06, "0 to 1.5 eV": 1.07}, "shares_at_the_fermi_level_percent": {"Ti 3d": 86, "In 5p": 3, "Sb 5p": 2, "In 5s": 1, "Sb 5s": 1, "the rest": 8}, "states_at_the_fermi_level_per_eV_per_atom_of_its_element": {"Ti 3d": 1.07, "In 5s": 0.035, "In 5p": 0.17, "Sb 5s": 0.028, "Sb 5p": 0.08}}, "ground_state": {"method": "r²SCAN", "program": "our DFT code", "energy_above_hull_meV_per_atom": 61, "magnetic_order": "antiferromagnetic"}, "notes_on_the_results": {"notes": ["Within 1.5 eV of the Fermi level the density of states, per eV and atom and averaged over about 0.1 eV, is highest (2.11) at −0.85 eV. It stays above half of that from −1.23 to −0.68 eV. Within 1.5 eV of the Fermi level it is lowest (0.49) at −0.20 eV.", "The remaining notes are on the crystal's structure and ground state.", "DFT often gives a metal weak moments that the real one lacks, so this one's may not be real.", "In its magnetic order, a distortion strains the crystal by up to 0.7%, which is averaged out in the structure that is given."]}, "run_times": {"this_property": ["Our DFT code, r²SCAN single point with density of states (12 atoms, 288 k-points, 1,540-point k-mesh for the density of states, spin-polarised): 3.5 min on 16 vCPUs (AMD EPYC)."]}}